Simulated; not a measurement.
{"formula": "LaMo6Se4S4", "space_group": "P1", "property": "orbital make-up of the electronic states", "method": {"name": "r²SCAN, with Löwdin's projections of the states", "program": "our DFT code", "known_error": "In our tests on 61 crystals, our DFT code and VASP agreed within 0.05 eV on a centre and 1 point on a share nine times in ten, but another choice of orbitals often changes a share by 10 to 60% of itself, and typically moves a centre by 0.1 eV, or by 0.3 for an early metal's d and 0.7 for a metal's p."}, "notes": ["Our DFT code projects the states on free atoms' orbitals, made orthogonal by Löwdin's method, and our own script averages over energy, so counts and shares are approximate.", "A shell's centre is the mean energy of the middle 80% of its filled states, over all its element's atoms, and its marks are the means around their 10% and 90% points. Its count includes its share of the bonds, so a formally empty shell has one too.", "Energies are from the Fermi level, and states are counted down to −12 eV, or −17 for La 5d, Mo 4d, Se 4p and S 3p. A shell may have gaps between its marks, so its centre is a mean and needn't be a level. Weight in a distant band can pull a mark far out, and the centre too.", "Densities of states are of both spins, and are converged to about 5%, except beside narrow peaks and in dips. Those at the Fermi level are averaged over about 0.1 eV, so beside a steep edge they take in its tail.", "The rest of the states lies in shells that aren't named, such as most elements' outer s, or in no orbital, as between the atoms. Most metals' empty p shells aren't projected on, so their neighbours' counts and shares take in part of that weight.", "The d shell of La is wide enough to take in part of the neighbours' states, so its weight in the filled states and at the Fermi level can be too high.", "The f shell of La is empty in the free atom, so its count is mixed in from other states, and its weight in the filled states and at the Fermi level depends much on the projection.", "These states are calculated without spin–orbit coupling, which would split Se 4p."], "structure": {"cell": {"a": 6.68, "b": 6.694, "c": 6.743, "alpha": 90.34, "beta": 90.87, "gamma": 90.66}, "sites": [["La", "1a", 0, 0, 0], ["Mo", "1a", 0.2465, 0.5389, 0.577], ["Mo", "1a", 0.426, 0.2179, 0.441], ["Mo", "1a", 0.4502, 0.5598, 0.2389], ["Mo", "1a", 0.5684, 0.4029, 0.7585], ["Mo", "1a", 0.594, 0.7501, 0.5556], ["Mo", "1a", 0.7749, 0.4232, 0.4207], ["Se", "1a", 0.2551, 0.86, 0.3725], ["Se", "1a", 0.3908, 0.7375, 0.8774], ["Se", "1a", 0.6268, 0.2282, 0.1187], ["Se", "1a", 0.8938, 0.6112, 0.7531], ["S", "1a", 0.1351, 0.3591, 0.2638], ["S", "1a", 0.2513, 0.2265, 0.7492], ["S", "1a", 0.7443, 0.114, 0.6189], ["S", "1a", 0.7688, 0.7362, 0.2478]], "relaxed_in": "r²SCAN", "starting_structure": "a calculated one from the Materials Project"}, "values": {"filled_shells": {"La 5d": {"electrons_per_atom": 1.7, "centre_eV": null, "lower_mark_eV": null, "upper_mark_eV": -0.8}, "La 4f": {"electrons_per_atom": 0.2, "centre_eV": -2.19, "lower_mark_eV": -4.6, "upper_mark_eV": -0.4}, "Mo 4d": {"electrons_per_atom": 5.2, "centre_eV": -2.52, "lower_mark_eV": -6.4, "upper_mark_eV": -0.6}, "Se 4p": {"electrons_per_atom": 4.4, "centre_eV": -3.56, "lower_mark_eV": -5.5, "upper_mark_eV": -1.4}, "S 3p": {"electrons_per_atom": 4.5, "centre_eV": -3.82, "lower_mark_eV": -5.6, "upper_mark_eV": -1.5}}, "states_at_the_fermi_level_per_eV_per_atom": 0.52, "mean_states_per_eV_per_atom_in_ranges_from_the_fermi_level": {"−1.5 to 0 eV": 0.75, "−0.3 to 0 eV": 0.55, "0 to 0.3 eV": 0.23, "0 to 1.5 eV": 0.094}, "shares_at_the_fermi_level_percent": {"Mo 4d": 67, "S 3p": 13, "Se 4p": 13, "La 5d": 2, "La 4f": 1, "the rest": 4}, "states_at_the_fermi_level_per_eV_per_atom_of_its_element": {"La 5d": 0.17, "La 4f": 0.081, "Mo 4d": 0.87, "Se 4p": 0.26, "S 3p": 0.26}}, "ground_state": {"method": "r²SCAN", "program": "our DFT code", "energy_above_hull_meV_per_atom": 6, "magnetic_order": "none"}, "notes_on_the_results": {"notes": ["Part of La 5d lies far down, among the s bands, which pull its lower mark down to −12.4 eV, and can pull its centre too, which comes out at −4.46 eV, so neither is given as a value.", "Within 1.5 eV of the Fermi level the density of states, per eV and atom and averaged over about 0.1 eV, is highest (0.98) at −1.35 eV. It stays above half of that from −1.48 to −0.48 eV. Unaveraged, it is under 0.002, as in a gap or a very light band, from about +0.23 to +1.23 eV.", "The remaining notes are on the crystal's structure and ground state.", "The ground state's Fermi level lies about 0.2 eV below a gap of about 1.0 eV, with 1 hole between them for every 15 atoms."]}, "run_times": {"this_property": ["Our DFT code, r²SCAN single point with density of states (15 atoms, 6×6×6 k-mesh, 10×10×10 k-mesh for the density of states): 3.7 min on 16 vCPUs (AMD EPYC)."]}}